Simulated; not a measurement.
{"formula": "Y2MgRu5Si2", "space_group": "P4/mbm", "property": "plasma frequency and Fermi velocity", "method": {"name": "r²SCAN", "program": "The DFT code and BoltzTraP2 26.3.1", "known_error": "In our tests on 28 metals, its plasma frequencies missed the measured ones by 13% in the median and were mostly too high, most of all in the magnets Fe and FeSn, at 1.7 and 2.6 times the measured."}, "notes": ["BoltzTraP2 interpolated the bands from 1120 irreducible k-points. The sums over the Fermi surface are at 300 K, without spin–orbit coupling. The plasma frequency is Drude's, unscreened. All electrons are taken to have one mean free path λ, which isn't calculated. Correlations that make electrons heavier are left out."], "structure": {"cell": {"a": 9.953, "c": 3.279}, "sites": [["Y", "4g", 0.1728, 0.6728, 0], ["Mg", "2a", 0, 0, 0], ["Ru", "2c", 0, 0.5, 0.5], ["Ru", "8j", 0.0696, 0.2127, 0.5], ["Si", "4g", 0.3728, 0.8728, 0]], "relaxed_in": "r²SCAN", "starting_structure": "a calculated one from the Alexandria database"}, "values": {"plasma_frequency_eV": 3.22, "rms_fermi_velocity_1e5_m_per_s": 2.75, "resistivity_times_mean_free_path_1e-16_ohm_m2": 15.1, "lowest_plasma_frequency_eV": 2.56, "highest_plasma_frequency_eV": 4.24, "resistivity_times_mean_free_path_along_best_axis_1e-16_ohm_m2": 9.65, "resistivity_times_mean_free_path_along_worst_axis_1e-16_ohm_m2": 21.1}, "ground_state": {"method": "r²SCAN", "program": "dft", "energy_above_hull_meV_per_atom": 71, "magnetic_order": "none"}, "notes_on_the_results": {"notes": ["The plasma frequency is 2.56 eV in the ab plane and 4.24 along c, with a root mean square of 3.22. On their own k-mesh, these sums have 0.85 states per eV and atom at the Fermi level.", "The resistivity times λ is 21.1 × 10⁻¹⁶ Ω m² in the ab plane and 9.65 along c, with a harmonic mean of 15.1."]}, "run_times": {"this_property": ["r²SCAN single point with band energies, 10 runs (20 atoms, 144 k-points): from 20 s (bands at 36 k-points) to 65 s (bands at 320 k-points) on 16 vCPUs, summing to 6.8 min.", "BoltzTraP2, band interpolation and Boltzmann transport, 5 runs (20 atoms, 15 bands): from 4 s (36 irreducible k-points) to 11 s (1,120 irreducible k-points) on 4 vCPUs (AMD EPYC), summing to 30 s.", "Together these used 1.9 vCPU-hours."]}}